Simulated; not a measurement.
{"formula": "Hf2TaIn", "space_group": "P4/mmm", "property": "electric field gradients and quadrupole couplings", "method": {"name": "r²SCAN", "program": "dft", "known_error": "In our tests on 74 crystals, 83 quadrupole couplings of various elements lay typically 10% from the measured ones, and within 25% four times in five, though small ones can be far off."}, "notes": ["The gradients are for atoms at rest. Vzz is the tensor's principal value of largest size. A coupling is the size of eQVzz/h, for the isotope's tabulated quadrupole moment Q (Stone, IAEA, INDC(NDS)-0833, 2021).", "Spin–orbit coupling is left out, which can move the gradients at and beside Hf, Ta and In. In our tests it moved some heavy elements' by next to nothing, and Bi's in Bi₂Se₃ by over half."], "caution": "Some of these results are doubtful; see the notes after them.", "values": {"sites": {"Hf": {"Vzz_1e21_V_per_m2": 2.42, "asymmetry": 0.0, "isotope": "177Hf", "quadrupole_coupling_size_MHz": 197, "highest_NQR_line_MHz": 42.3}, "Ta": {"Vzz_1e21_V_per_m2": 30.7, "asymmetry": 0.0, "isotope": "181Ta", "quadrupole_coupling_size_MHz": 2353, "highest_NQR_line_MHz": 504}, "In": {"Vzz_1e21_V_per_m2": -4.69, "asymmetry": 0.0, "Vzz_axis": "along c (towards a neighbouring Ta)", "isotope": "115In", "quadrupole_coupling_size_MHz": 87.5, "highest_NQR_line_MHz": 14.6}}}, "structure": {"cell": {"a": 3.505, "c": 6.782}, "sites": [["Hf", "2g", 0, 0, 0.2326], ["Ta", "1c", 0.5, 0.5, 0], ["In", "1d", 0.5, 0.5, 0.5]], "relaxed_in": "r²SCAN", "starting_structure": "a calculated one from the Alexandria database"}, "ground_state": {"method": "r²SCAN", "program": "dft", "energy_above_hull_meV_per_atom": 24, "magnetic_order": "none"}, "notes_on_the_results": {"notes": ["By Löwdin's projections, In's p orbital along the axis of Vzz holds 0.90 electrons, and the two across it 0.83 each on average. These counts move charge from anions to cations, so they compare only between sites with like neighbours, and to about 0.03 electron. In our tests an imbalance of under 0.2 electron followed the gradient poorly.", "At Hf and Ta, a coarser mesh of k-points may change the gradient by up to a quarter, or by 0.04 × 10²¹ V/m² where it is small."]}, "run_times": {"this_property": ["r²SCAN single point with electric field gradients (4 atoms, 12,288 k-points): 23 s on 16 vCPUs (AMD EPYC).", "r²SCAN single point with electric field gradients (4 atoms, 4,624 k-points): 34 s on 4 vCPUs (AMD EPYC).", "r²SCAN single point (4 atoms, 2,560 k-points): 24 s on 4 vCPUs (AMD EPYC).", "Together these used 10 vCPU-minutes."]}}